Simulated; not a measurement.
{"formula": "Li2TiSiO5", "space_group": "P4/nmm", "property": "dielectric response", "method": {"name": "r²SCAN perturbation theory, at 0 K", "program": "dft", "known_error": "In our tests against measurements, in r²SCAN, electronic permittivities under 5, in transition metals' compounds, were typically 10% off (4 crystals)."}, "notes": ["The indices and the reflectance, at normal incidence, hold well below the gap and above the vibrations, and the polarisability is by Clausius and Mossotti's relation. A single permittivity is a mean over directions, and the single index and the reflectance follow from the mean electronic permittivity. The principal indices are listed lowest first, and the birefringence is their spread.", "Tensors have x along a and y in the plane of a and b, and a Born tensor is that of the atom at its site's listed position, with a row for each direction of the field. An element's sites are numbered in the structure's order.", "The listed frequencies are harmonic, at Γ and transverse, with each degenerate set given once, and a negative one is imaginary. Stability away from Γ wasn't calculated.", "The remaining notes are on the crystal's structure and ground state.", "In a wide-gap oxide of Ti, V, Nb, Ta, Mo or W, the gap in r²SCAN is typically 0 to 15% below the measured edge of absorption, by our tests."], "caution": "Some of these results are doubtful; see the notes after them.", "values": {"static_permittivity": null, "electronic_permittivity": 3.34, "ionic_permittivity": null, "refractive_index": 1.83, "principal_refractive_indices": [1.79, 1.845, 1.845], "birefringence": 0.055, "reflectance_below_the_gap": 0.086, "electronic_polarisability_Å3_per_formula_unit": 9.49, "static_permittivity_tensor": null, "electronic_permittivity_tensor": [[3.41, 0, 0], [0, 3.41, 0], [0, 0, 3.2]], "born_charges_e": [{"site": "Li", "mean": 1.14, "tensor": [[1.04, 0.11, 0.09], [0.11, 1.04, 0.09], [-0.03, -0.03, 1.33]]}, {"site": "Ti", "mean": 4.16, "tensor": [[4.39, 0, 0], [0, 4.39, 0], [0, 0, 3.69]]}, {"site": "Si", "mean": 3.45, "tensor": [[4.04, 0, 0], [0, 4.04, 0], [0, 0, 2.26]]}, {"site": "O1", "mean": -1.74, "tensor": [[-1.09, 0, 0], [0, -1.09, 0], [0, 0, -3.06]]}, {"site": "O2", "mean": -2.03, "tensor": [[-1.46, 0, 0], [0, -3.26, -0.14], [0, -0.08, -1.39]]}], "infrared_active_frequencies_cm-1": [-27, 234, 276, 300, 328, 357, 397, 427, 478, 562, 620, 819, 904, 1007], "permittivity_that_each_adds": null, "other_optical_frequencies_cm-1": [125, 148, 150, 188, 229, 259, 274, 285, 357, 360, 379, 422, 426, 479, 507, 541, 561, 566, 812, 881, 893, 908, 916], "highest_polar_longitudinal_frequency_cm-1": 1054}, "structure": {"origin_choice": 2, "cell": {"a": 6.426, "c": 4.394}, "sites": [["Li", "4d", 0, 0, 0], ["Ti", "2c", 0.25, 0.25, 0.4035], ["Si", "2b", 0.75, 0.25, 0.5], ["O", "2c", 0.25, 0.25, 0.792], ["O", "8i", 0.25, 0.5449, 0.2824]], "relaxed_in": "r²SCAN", "starting_structure": "a calculated one from the Materials Project"}, "ground_state": {"method": "r²SCAN", "program": "dft", "energy_above_hull_meV_per_atom": 0, "magnetic_order": "none"}, "notes_on_the_results": {"notes": ["The static permittivity is too unsure to count as a result. A polar vibration, at 27i cm⁻¹, is too near zero to tell whether the crystal would distort, since for such a vibration a real frequency under 44 cm⁻¹ can't be told from an imaginary one. From the electrons and the real vibrations alone, the static permittivity would be 9.78 in the plane of a and b and 8.91 along c, with a mean of 9.49. That leaves out a polar vibration that came out imaginary or at zero, so a real crystal's value may be far higher for a field along that vibration's dipole.", "The lowest optical vibration's kinetic energy is 63% Li and 36% O, and the highest one's 68% O and 31% Si.", "By site, the lowest vibration's kinetic energy is 63% Li and 33% O1.", "The structure's symmetry forbids piezoelectricity."]}, "run_times": {"this_property": ["r²SCAN DFPT Γ-point phonons, permittivity and Born charges with their ground state (18 atoms, 48 k-points): 2.1 min on 16 vCPUs (AMD EPYC)."]}}